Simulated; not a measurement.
{"formula": "IrSiTe", "space_group": "P2_1/c", "property": "surface energy and band edges", "of": {"face": "(1 0 0)", "termination": "Te, with Ir at 0.76 Å beneath it as cut"}, "method": {"name": "r²SCAN on a slab, with HSE06 for the band edges that are marked so", "program": "dft", "known_error": "In our tests on ten faces, ionisation energies were on average 0.4 eV off in HSE06 and 0.8 in r²SCAN, and up to 1.1 and 1.7 too low (MgO), and seven faces' affinities 0.3 and 0.4 eV off on average, and up to 0.9 and 1.2; the surface energy is untested."}, "notes": ["The band edges are the crystal's own, and leave out the face's states in the gap.", "The cut breaks 10.0 Ir–Te (2.70 Å) bonds per nm², for the two new faces together.", "The slab is bare and stoichiometric. A learned potential (PET-OMat) chose its cut and starting positions, from which r²SCAN relaxed it, with its middle held. A reconstruction may have been missed.", "The values leave out spin–orbit coupling."], "caution": "The crystal's structure or ground state is in some doubt; see the notes after the results.", "structure": {"cell": {"a": 6.358, "b": 6.289, "c": 6.363, "beta": 113.54}, "sites": [["Ir", "4e", 0.2108, 0.016, 0.2058], ["Si", "4e", 0.143, 0.1477, 0.8328], ["Te", "4e", 0.3405, 0.6191, 0.1417]], "relaxed_in": "r²SCAN", "starting_structure": "a calculated one from the Alexandria database", "slab": {"atoms": 36, "thickness_A": 17.5, "surface_cell": {"a": 6.29, "b": 6.36, "gamma": 90.0}}}, "values": {"surface_energy_J_per_m2": 0.8, "ionisation_energy_eV": 5.29, "electron_affinity_eV": 4.16, "ionisation_energy_hse06_eV": 5.48, "electron_affinity_hse06_eV": 3.95, "gap_at_face_eV": 0.62, "empty_surface_states_below_conduction_bottom_eV": 0.5, "tensile_surface_stress_averaged_over_directions_N_per_m": 2.7, "outer_atoms_move_out_from_slab_middle_A": {"Te": 0.15}}, "ground_state": {"method": "r²SCAN", "program": "dft", "energy_above_hull_meV_per_atom": 0, "magnetic_order": "none"}, "notes_on_the_results": {"notes": ["The band edges in HSE06 rest on its gap for the crystal, of 1.53 eV. In our tests on eight semiconductors of Ru or Ir, HSE06's gaps were 0.3 eV wider than measured on average, and r²SCAN's were the nearer in six.", "The remaining notes are on the crystal's structure and ground state.", "Without spin–orbit coupling, a narrow gap in r²SCAN of a compound of Sb, Te, Hg or Tl can be too wide as well as too narrow."]}, "run_times": {"this_property": ["The learned potential PET-OMat, first guess at the structure, which DFT may not use (12 atoms): 9 s on 4 vCPUs (AMD EPYC).", "The learned potential PET-OMat, screening and relaxations of candidate slabs, 3 runs (at most 128 atoms): from 41 s (1 face) to 4.0 min (14 faces) on 16 vCPUs (AMD EPYC), summing to 5.5 min.", "r²SCAN relaxation in a fixed cell, 7 runs (cell with vacuum): from 13 s (24 atoms, 9 k-points, 5 steps) to 68 s (36 atoms, 36 k-points, 5 steps) on 16 vCPUs (AMD EPYC), summing to 3.6 min.", "r²SCAN single point, 8 runs: from 14 s (24 atoms, 25 k-points, cell with vacuum) to 74 s (36 atoms, 81 k-points, cell with vacuum) on 16 vCPUs (AMD EPYC), summing to 4.2 min.", "r²SCAN single point, 4 runs: from 17 s to 23 s (both of those: 24 atoms, 9 k-points, cell with vacuum) on 4 vCPUs (AMD EPYC), summing to 79 s.", "r²SCAN single point with band energies, 2 runs (36 atoms, 25 k-points, cell with vacuum): 37 s (bands at 16 k-points) and 70 s (bands at 20 k-points) on 16 vCPUs (AMD EPYC).", "r²SCAN single point with band energies, 2 runs (12 atoms, bands at 1 k-point): 7 s (36 k-points) and 10 s (72 k-points) on 4 vCPUs (AMD EPYC).", "HSE06 single point with band energies (12 atoms, 72 k-points, bands at 8 k-points): 34 s on 16 vCPUs (AMD EPYC).", "HSE06 single point, 3 runs (24 atoms, cell with vacuum): from 47 s (9 k-points) to 99 s (16 k-points) on 16 vCPUs (AMD EPYC), summing to 3.3 min.", "Together these used 5.2 vCPU-hours.", "These runs were for 3 cuts of its faces together."]}}